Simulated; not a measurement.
{"formula": "NiCr2O4", "space_group": "Fd-3m", "property": "the elastic constants, and the bulk, shear and Young's moduli", "method": {"name": "small strains, starting from the crystal as relaxed in optB88-vdW", "program": "VASP 6.6.1", "run_in": "optB88-vdW", "as_run": ["VASP strained the relaxed crystal, in optB88-vdW."], "in_general": "The cell is strained slightly along each independent direction, its atoms are relaxed, and the elastic constants are read from the stresses, in the ground state's own method and magnetic order. The moduli are Hill's means for a dense polycrystal at 0 K. They say how a perfect crystal gives at first, and nothing of when it yields or breaks. Our DFT code, VASP or ABINIT gives the forces and stresses, and our own scripts fit the constants to them. Outside our DFT code they also relax the atoms, and they correct VASP's stress for its cutoff.", "caveats": ["The ground state's runs didn't search the filling of the open d or f shell, so a state of lower energy, perhaps with a gap, may have been missed."]}, "notes": ["VASP strained the relaxed crystal, in optB88-vdW."], "caution": "Some of these results are doubtful; see the notes after them.", "values": {"bulk_modulus_in_GPa": 186, "shear_modulus_in_GPa": 31, "Young's_modulus_in_GPa": 88}, "structure": {"origin_choice": 2, "cell": {"a": 8.311}, "sites": [["Ni", "8a", 0.125, 0.125, 0.125], ["Cr", "16d", 0.5, 0.5, 0.5], ["O", "32e", 0.262, 0.262, 0.262]], "relaxed_in": "optB88-vdW", "starting_structure": "a measured one from the Crystallography Open Database"}, "notes_on_the_results": {"notes": ["Elastic constants in GPa (atoms relaxed under strains of about 2%): C₁₁ = 200, C₁₂ = 178, C₄₄ = 60.8.", "A polycrystal, by Hill's mean: bulk modulus 186 GPa, shear modulus 31.1 GPa, Young's modulus 88.3 GPa, Poisson's ratio 0.42. The crystal is so anisotropic that the mean is only a rough guide, since Reuss's and Voigt's bounds put the shear modulus between 21.3 and 40.8 GPa."]}, "run_times": {"this_calculation": ["The learned potential PET-OMat, finite-difference Hessian to precondition DFT's relaxation, 3 runs (14 atoms): 8 s each on 4 vCPUs (Intel Xeon), summing to 24 s.", "VASP, optB88-vdW relaxation in a fixed cell for the elastic constants, 3 runs (14 atoms, 10×10×10 k-mesh, spin-polarised): from 7.2 min (2 steps) to 90 min (6 steps) on 16 vCPUs, summing to 2.7 h.", "Together these used 42 vCPU-hours."]}}